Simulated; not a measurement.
{"formula": "Re3B", "space_group": "Cmcm", "property": "the elastic constants, and the bulk, shear and Young's moduli", "method": {"name": "small strains, starting from the crystal as relaxed in PBE+D3", "program": "our DFT code", "run_in": "PBE+D3", "as_run": ["Our DFT code strained the relaxed crystal, in PBE+D3."], "by_quantity": ["elastic constant C₁₁, elastic constant C₁₂, elastic constant C₁₃, elastic constant C₃₃, elastic constant C₄₄, elastic constant C₆₆: PBE+D3; from a calculation that gave no moduli"], "in_general": "The cell is strained slightly along each independent direction, its atoms are relaxed, and the elastic constants are read from the stresses, in the ground state's own method and magnetic order. The moduli are Hill's means for a dense polycrystal at 0 K. They say how a perfect crystal gives at first, and nothing of when it yields or breaks. Our DFT code, VASP or ABINIT gives the forces and stresses, and our own scripts fit the constants to them. Outside our DFT code they also relax the atoms, and they correct VASP's stress for its cutoff.", "caveats": ["This is the usual orthorhombic Re₃B. A monoclinic form has been made under high pressure, of which we have no coordinates."]}, "notes": ["Our DFT code strained the relaxed crystal, in PBE+D3."], "caution": "Some of these results are doubtful; see the notes after them.", "structure": {"cell": {"a": 2.886, "b": 9.339, "c": 7.284}, "sites": [["Re", "4c", 0, 0.0755, 0.25], ["Re", "8f", 0, 0.3667, 0.0648], ["B", "4c", 0, 0.7544, 0.25]], "relaxed_in": "PBE+D3", "starting_structure": "a measured one from the Crystallography Open Database"}, "values": {"bulk_modulus_in_GPa": null, "shear_modulus_in_GPa": null, "Young's_modulus_in_GPa": null}, "notes_on_the_results": {"notes": ["Elastic constants in GPa (atoms relaxed under strains of about 2%, x along a and y in the plane of a and b): C₁₁ = 618, C₁₂ = 275, C₁₃ = 270, C₂₂ = 615, C₂₃ = 289, C₃₃ = 585, C₄₄ = −41.6, C₅₅ = 261, C₆₆ = 246.", "The crystal is mechanically unstable, and has no moduli: the strain ε₄ lowers its energy.", "A strain moves atoms by up to 0.10 Å, so a constant may depend on the strain's size."], "on_the_method": {"caveats": ["The crystal is mechanically unstable, and has no moduli: the strain ε₄ lowers its energy."]}}, "run_times": {"this_calculation": ["Our DFT code, PBE+D3 relaxation in a fixed cell for the elastic constants, 7 runs (8 atoms, 5,290 k-points): from 20 s (3 steps) to 4.5 min (8 steps) on 16 vCPUs, summing to 11 min.", "Our DFT code, PBE+D3 single point for the elastic constants (8 atoms, 5,290 k-points): 7 s on 16 vCPUs (AMD EPYC).", "Together these used 2.9 vCPU-hours."]}}